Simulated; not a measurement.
{"formula": "K2Cr3O10", "space_group": "P2_1/c", "property": "band gap", "method": {"name": "HSE06, without phonons or spin–orbit coupling, but for the values that name the coupling", "program": "dft", "known_error": "We have no test on chromates, and in our tests on 35 oxides of other early transition metals with wide gaps, HSE06 lay 1.0 eV above the measured edge of absorption on average."}, "notes": ["The chromate ion also absorbs light below this gap, by an excitation within the ion, so the gap is no edge of absorption.", "HSE06's band edges were sought on its k-mesh, at points where the ground state's bands lie at or near their edges, and where its own levels pointed to a narrower gap. So a place that symmetry doesn't fix is usually taken from those bands, and is only rough.", "Coordinates of k are in the reciprocal axes of the conventional cell."], "structure": {"cell": {"a": 7.405, "b": 17.621, "c": 9.599, "beta": 130.03}, "sites": [["K", "4e", 0.0155, 0.0928, 0.3773], ["K", "4e", 0.4227, 0.2014, 0.941], ["Cr", "4e", 0.0554, 0.7201, 0.5282], ["Cr", "4e", 0.2438, 0.5881, 0.8331], ["Cr", "4e", 0.4161, 0.5029, 0.6524], ["O", "4e", 0.0413, 0.6407, 0.6395], ["O", "4e", 0.0738, 0.6926, 0.3782], ["O", "4e", 0.1364, 0.5657, 0.9263], ["O", "4e", 0.1791, 0.2303, 0.5648], ["O", "4e", 0.1969, 0.5232, 0.4469], ["O", "4e", 0.3154, 0.5063, 0.7823], ["O", "4e", 0.2832, 0.7314, 0.1802], ["O", "4e", 0.3818, 0.0664, 0.7614], ["O", "4e", 0.4724, 0.6382, 0.9669], ["O", "4e", 0.4849, 0.5799, 0.3337]], "relaxed_in": "r²SCAN", "starting_structure": "a measured one from the Crystallography Open Database"}, "values": {"band_gap_eV": 3.45, "gap_type": "direct", "valence_top_at": "near k = (0.14, 0.04, 0.25)", "conduction_bottom_at": "near k = (0.14, 0.04, 0.25)", "least_direct_gap_eV": 3.45, "band_gap_with_spin_orbit_eV": 3.45}, "ground_state": {"method": "r²SCAN", "program": "dft", "energy_above_hull_meV_per_atom": 17, "band_gap_eV": 2.27, "magnetic_order": "none"}, "notes_on_the_results": {"notes": ["The valence bands are as high at the zone-boundary point k = (0.5, 0, 0), to within 0.01 eV.", "Spin–orbit coupling doesn't change the gap in r²SCAN on this structure, and so is taken not to change HSE06's."]}, "run_times": {"this_property": ["HSE06 single point with band energies (60 atoms, 6 k-points, bands at 9 k-points): 1.9 min on 32 vCPUs (Intel Xeon).", "r²SCAN+SOC single point with band energies (60 atoms, 12 k-points, with a search for the band edges over many further k-points): 48 s on 16 vCPUs (AMD EPYC).", "Together these used 75 vCPU-minutes.", "Of these, the runs added for a study of the band edges with spin–orbit coupling (methods run: r²SCAN+SOC) used 13 vCPU-minutes.", "A calculation may also rest on runs that weren't added for it."]}}